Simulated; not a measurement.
{"formula": "MnSiO3", "space_group": "P2_1/c", "property": "relaxed structure and ground state", "method": {"name": "r²SCAN+D4", "program": "dft", "in_general": "The crystal is relaxed with density functional theory in a plane-wave PAW code, using r²SCAN+D4, with spin. That is r²SCAN, a meta-GGA functional, with the D4 correction for dispersion forces. DFT starts from a learned potential's guess (PET-MAD or PET-OMat) where that lies near the starting structure, and from the starting structure too where the guess goes far. A few collinear magnetic orders are tried wherever a moment survives, and the relaxation keeps the starting symmetry unless such an order lowers it. All this is at 0 K, for perfectly ordered crystals, without zero-point energy, spin–orbit coupling or a Hubbard U. D4 adds an attraction between pairs of atoms, whose strength goes by their elements, their numbers of neighbours and their estimated charges, and a term for triples. For many elements the pairs' strength can change abruptly with the number of neighbours, which put steps of up to 40 meV per atom in the energies of their measured crystals as we scaled the cells. Such steps turned up with Be, Na, Mg, K, Ca, Cr, Mn, Fe, Co, Ni, Rb, Sr, Tc, Ru, Pd, In, Sn, Cs, Ba, Eu, Re, Os, Tl and Pb, though seldom with some of them. Smaller ones, of up to about 7 meV per atom, also turned up with some of the other elements, most often Mo and W."}, "notes": ["The dispersion term of r²SCAN+D4 can change abruptly with an atom's number of neighbours. As we scaled measured crystals' cells, this put steps of up to 36 meV per atom in the energies of some with Mn. We didn't check this crystal or its elements' references for such a step. One could make its cell and energy wrong."], "structure": {"cell": {"a": 9.564, "b": 9.196, "c": 5.292, "beta": 102.96}, "sites": [["Mn", "4e", 0.2476, 0.0094, 0.4781], ["Mn", "4e", 0.2493, 0.6479, 0.4837], ["Si", "4e", 0.0522, 0.1656, 0.8036], ["Si", "4e", 0.4547, 0.1628, 0.2401], ["O", "4e", 0.1031, 0.2101, 0.1141], ["O", "4e", 0.1217, 0.6602, 0.7678], ["O", "4e", 0.1308, 0.0182, 0.7532], ["O", "4e", 0.3718, 0.6626, 0.1949], ["O", "4e", 0.3809, 0.0055, 0.2216], ["O", "4e", 0.3953, 0.2434, 0.4742]], "relaxed_in": "r²SCAN+D4", "starting_structure": "a measured one from the Crystallography Open Database", "before_relaxation": {"space_group": "P2_1/c", "cell": {"a": 9.627, "b": 9.179, "c": 5.298, "beta": 103.29}, "sites": [["Mn", "4e", 0.2465, 0.0181, 0.4757], ["Mn", "4e", 0.249, 0.6507, 0.4809], ["Si", "4e", 0.0498, 0.1646, 0.805], ["Si", "4e", 0.4569, 0.1615, 0.2431], ["O", "4e", 0.1017, 0.2106, 0.1166], ["O", "4e", 0.1226, 0.659, 0.768], ["O", "4e", 0.1294, 0.0185, 0.7544], ["O", "4e", 0.3709, 0.6587, 0.1921], ["O", "4e", 0.3794, 0.0058, 0.2156], ["O", "4e", 0.3976, 0.2367, 0.4846]]}}, "values": {"volume_Å3_per_atom": 11.34, "density_g_per_cm3": 3.84, "formation_energy_eV_per_atom": -2.649, "band_gap_eV": 2.67, "least_direct_gap_eV": 2.7, "magnetic_order": "antiferromagnetic", "net_spin_moment_μB_per_formula_unit": 0.0, "largest_atomic_spin_moment_μB": 4.17}, "measured": ["Measured at an unlisted temperature: a = 9.627 Å, b = 9.179 Å, c = 5.298 Å and β = 103.29° (Tokonami et al., Mineralogical Journal 9, 424, 1979; COD 1544671). That crystal was made under high pressure. The relaxed volume is 0.5% smaller. In the measured cell, the relaxed fractional coordinates put every atom within 0.09 Å of its measured place."], "notes_on_the_results": {"notes": ["Relaxed MnSiO₃: space group P2_1/c, 40 atoms in the primitive cell, 11.34 Å³ per atom, 3.84 g/cm³", "Neighbours: Mn1 has 6 O (4 at 2.03 to 2.15 and 2 at 2.58 to 2.80 Å) [1 more O at 3.09 Å]. Mn2 has 6 O at 2.11 to 2.30 Å [MnO₆ octahedron, angles 79 to 97°]. Si1 and Si2 have 4 O at 1.60 to 1.66 Å [SiO₄ tetrahedron, angles 103 to 115°]. O1 and O6 have 2 Si at 1.64 to 1.66 Å (135 to 140° apart) and 1 Mn at 2.58 to 2.80 Å. O2 and O4 have 1 Si at 1.62 Å and 3 Mn at 2.13 to 2.30 Å. O3 and O5 have 1 Si at 1.60 Å and 2 Mn at 2.03 to 2.12 Å. The shortest Mn–Si distance is 2.94 Å, Mn–Mn 2.99 Å and Si–Si 3.07 Å.", "DFT ends in this structure both from the starting structure and from a learned potential's guess.", "Formation energy: −2.649 eV per atom, from antiferromagnetic δ-Mn (space group Im-3m, not its usual form), Si (space group Fd-3m) and O₂ molecules.", "Magnetism: antiferromagnetic, with no net moment. Spins are opposed in all of the Mn1–Mn2 pairs at 2.99 Å and in all at 3.04 Å. The spins form alternating (1 0 −1) layers, 2.5 Å apart. The moments within atomic spheres, whose radii are about 0.4 of each atom's shortest bond and so grow with it, are Mn1 ±4.05, Mn2 ±4.17, O2 ±0.03, O4 ±0.03 μB.", "This is the lowest state found from 53 collinear starts. On the structure relaxed from parallel spins, rougher runs with fewer k-points give the states these energies in meV per Mn, by the share of pairs that are opposed: this order (all of Mn1–Mn2 at 3.05 Å, all of Mn2–Mn2 at 3.22 Å, all of Mn1–Mn1 at 4.77 Å and all at 4.81 Å), −22; all of Mn1–Mn2 at 3.05 Å, all of Mn2–Mn2 at 3.22 Å, none of Mn1–Mn1 at 4.77 Å and all at 4.81 Å, −22; all of Mn1–Mn2 at 3.05 Å, all of Mn2–Mn2 at 3.22 Å, all of Mn1–Mn1 at 4.77 Å and none at 4.81 Å, −21; parallel, 0. With each relaxed and with the full k-points, this state lies 26 meV per Mn below parallel spins. The list leaves out further states, from −21 up.", "Band gap (r²SCAN+D4): 2.67 eV, indirect, from a point near k = (0.3, 0.01, −0.47) to Γ. The least direct gap is 2.70 eV, at Γ. Here k is in the reciprocal axes of the conventional cell."]}, "run_times": {"this_calculation": ["The learned potential PET-OMat, first guess at the structure, which DFT may not use (40 atoms): 13 s on 4 vCPUs (Intel Xeon).", "r²SCAN+D4 single point, 60 runs (spin-polarised): from 6 s (40 atoms, 16 k-points, light settings) to 92 s (40 atoms, 84 k-points) on 16 vCPUs, summing to 15 min.", "r²SCAN+D4 relaxation, 5 runs (40 atoms, spin-polarised): from 19 s (20 k-points, 8 steps) to 52 s (24 k-points, 8 steps) on 16 vCPUs, summing to 2.7 min.", "r²SCAN+D4 single point with band energies, 3 runs (40 atoms, 84 k-points, spin-polarised): from 74 s (bands at 28 k-points) to 3.0 min (bands at 67 k-points) on 16 vCPUs, summing to 5.8 min.", "Together these used 6.2 vCPU-hours."]}}